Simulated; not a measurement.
{"formula": "FrDyCdSe3", "space_group": "Cmcm", "property": "band gap", "method": {"name": "HSE06, without phonons or spin–orbit coupling, but for the values that name the coupling", "program": "our DFT code", "known_error": "In our tests on six semiconductors with 4f electrons in the core, HSE06's gap was narrower than the measured one, mostly an edge of absorption, by 0.35 eV on average and by up to 0.6."}, "notes": ["Real 4f levels can lie within the gap, and absorb light below it.", "The remaining notes are on the crystal's structure and ground state.", "Nearly all the compounds of Fr from which the hull is built are copies of like elements' compounds, so a missing competing phase is likelier than usual.", "Dy is calculated as trivalent, with its 4f electrons held in the core, so their moment and levels are left out. Its PAW file is pslibrary's, regenerated with an added f projector that was set by agreement with VASP.", "The ground state's values with spin–orbit coupling are our DFT code's without it, plus the changes that VASP finds in r²SCAN, since our DFT code can't add it with our PAW files that hold 4f electrons in the core."], "caution": "The crystal's structure or ground state is in some doubt; see the notes after the results.", "values": {"band_gap_eV": 2.96, "gap_type": "direct", "valence_top_at": "Γ", "conduction_bottom_at": "Γ", "least_direct_gap_eV": 2.96, "band_gap_with_spin_orbit_eV": 2.83, "least_direct_gap_with_spin_orbit_eV": 2.83}, "structure": {"cell": {"a": 4.243, "b": 16.15, "c": 11.078}, "sites": [["Fr", "4c", 0, 0.2574, 0.25], ["Dy", "4a", 0, 0, 0], ["Cd", "4c", 0, 0.5431, 0.25], ["Se", "4c", 0, 0.9428, 0.25], ["Se", "8f", 0, 0.3817, 0.5432]], "relaxed_in": "r²SCAN+rVV10", "starting_structure": "a guess, made by putting other elements into another crystal's structure, with its cell estimated from like compounds, by learned potentials and a fit to DFT's volumes"}, "ground_state": {"method": "r²SCAN+rVV10", "program": "our DFT code", "energy_above_hull_meV_per_atom": 0, "band_gap_eV": 2.53, "band_gap_with_spin_orbit_eV": 2.4, "magnetic_order_without_4f_moments": "none"}, "notes_on_the_results": {"notes": ["The gap with spin–orbit coupling is HSE06's, less the 0.13 eV that the coupling takes from the gap in VASP's r²SCAN on this structure. That is only an estimate, and may be too wide, since VASP's band edges weren't searched for. The least direct gap with it is estimated in the same way. The coupling can't be added in our DFT code, since our PAW files with 4f electrons in the core are only scalar-relativistic.", "The remaining notes are on the crystal's structure and ground state.", "The ground state's band edges weren't searched for again with spin–orbit coupling, so its gap with that may be too wide."]}, "run_times": {"this_property": ["Our DFT code, HSE06 single point with band energies (12 atoms, 24 k-points, bands at 3 k-points): 95 s on 32 vCPUs (AMD EPYC)."]}}